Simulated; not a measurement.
{"formula": "Ba2AgSb", "space_group": "Fm-3m", "property": "point defect", "of": {"defect": "interstitial H"}, "method": {"name": "r²SCAN+rVV10 supercell at one k-point, searched from several starting structures in PBEsol, corrected for its size, and set against HSE06's band edges", "program": "VASP 6.6.1, with our DFT code for the band edges and the permittivity, and pydefect 0.10.1 for the correction", "known_error": "Hydrogen's levels were 0.07 eV from measured ones on average in eight semiconductors; formation energies were 0.5 eV off for Schottky and Frenkel pairs, nearly all in halides, and a like calculation of neutral oxygen vacancies was 0.8 eV off."}, "notes": ["Charges from +1 to −1 were calculated, in a supercell of 48 atoms whose images lie 11.7 Å apart. There, at one mean-value k-point, away from Γ, VASP relaxed eleven defect structures with PBEsol, and then, with r²SCAN+rVV10, the best at each charge that the defect held. A relaxation stops, often at its first step in the second functional, once it is predicted to gain under 4 meV more in the first or 8 meV in the second, and that gain is counted. One that runs out of steps may have up to 50 meV left. The size correction (after Kumagai and Oba) uses a static permittivity of 34.", "H₂ is taken as no richer than at 1000 K and 1 bar, and all else is at 0 K.", "Only its likeliest places were calculated, so a lower one may have been missed. Only the nearest neighbours are listed, so longer bonds may be left out."], "caution": "The crystal's structure or ground state is in some doubt; see the notes after the results.", "structure": {"cell": {"a": 8.259}, "sites": [["Ba", "8c", 0.25, 0.25, 0.25], ["Ag", "4a", 0, 0, 0], ["Sb", "4b", 0.5, 0.5, 0.5]], "relaxed_in": "r²SCAN+rVV10", "starting_structure": "a calculated one from the Alexandria database"}, "values": {"host_band_gap_eV": 0.48, "stable_charges": [1, -1], "transition_levels": [{"charges": "+1/-1", "above_valence_band_eV": 0.35, "below_conduction_band_eV": 0.12}], "formation_energy_with_fermi_level_at_valence_band_top_eV": {"+1": 0.91, "0": 1.37, "-1": 1.62}, "formation_energy_with_fermi_level_in_mid_gap_eV": 1.15, "growth_for_these_energies": {"favours_the_defect": "most", "chemical_potentials_from_elements_at_0_K_eV": {"H": -0.97}, "in_equilibrium_with": ["the phases into which the crystal would decompose, in its place", "solid BaAg₂ from the Materials Project", "solid BaAg₅ from the Materials Project", "solid Ba₃Sb₂ from our own calculations", "solid Ba₅Sb₃H from our own calculations"]}, "capture_of_a_carrier": {"charge_before": -1, "captures": "hole", "zero_phonon_line_eV": 0.25, "relaxation_energy_eV": 0.11, "mean_phonon_energy_meV": 17, "huang_rhys_factor": 6.4, "classical_barrier_to_nonradiative_capture_eV": 0.04, "emission_peak_if_radiative_eV": null, "emission_width_at_300_K_eV": null}}, "ground_state": {"method": "r²SCAN+rVV10", "program": "our DFT code", "energy_above_hull_meV_per_atom": 48, "magnetic_order": "none"}, "notes_on_the_results": {"notes": ["Aligned by the mean electrostatic potential, HSE06's valence-band top lies 0.02 eV below r²SCAN+rVV10's, and its conduction-band bottom 0.09 eV above r²SCAN+rVV10's, whose gap is 0.36 eV with the supercell's settings. These values leave out spin–orbit coupling, which hardly changes the ground state's gap. Unless it is said below, a deep level stays put while those edges move, so its depth changes by that edge's shift.", "The level (+1/−1) takes more than one electron at once (negative U), and there the charge 0 lies 0.11 eV higher.", "At a charge of +1, it has 1 Ag at 1.74 Å, and one Ag atom has moved 0.8 Å away from it. At a charge of −1, it has 1 Ag at 1.84 Å.", "These energies put the crystal 48 meV per atom above its competing phases of other formulas, so it is taken as level with them, which narrows the chemical potentials' range or fixes them. From H₂ gas at 1000 K and 1 bar, whatever else that would form, H⁺ costs 0.65 eV with the Fermi level at the valence-band top.", "At a charge of −1 the defect can capture a hole from the valence-band top, which frees 0.25 eV. The atoms then move, by 2.8 amu^½ Å in mass-weighted distance, and give 0.11 eV to phonons, so the emission peaks at 0.14 eV. Of that relaxation, 0.02 eV is the correction for the cell's size, mostly for the ions' polarisation beyond it. The motion and its forces are only those within the cell. By the forces that set off that motion, the phonons' mean energy is 17 meV, and so the Huang–Rhys factor is 6.4. That makes the band 0.10 eV wide at half its height in the cold, and 0.18 eV at 300 K. The two states' parabolas cross 0.04 eV up, which is the classical barrier to capture without light. Any error in HSE06's gap passes into these energies. This capture is at the level (0/−1), 0.25 eV above the valence-band top and 0.23 eV below the conduction-band bottom. That isn't among the levels above, since the state at a charge of 0 misses being stable by 0.11 eV where it comes nearest. In that state, with one unpaired electron, it has 1 Ag at 1.76 Å. Stiff modes rule the phonons' mean energy, so the Huang–Rhys factor is a lower bound. By these energies so much of what the capture frees goes to phonons that it would hardly give light, so its peak and width are only for information. In our tests in GaN, this method's emission peaks were 0.15 to 0.9 eV too low.", "The remaining notes are on the crystal's structure and ground state.", "In r²SCAN+rVV10, a gap as narrow as this crystal's is often half the real one, or less."]}, "run_times": {"this_property": ["Our DFT code, r²SCAN single point, 2 runs (4 atoms): 5 s (4×4×4 k-mesh) and 6 s (7×7×7 k-mesh) on 4 vCPUs (AMD EPYC).", "Our DFT code, r²SCAN single point with band energies, 4 runs (4 atoms, 6×6×6 k-mesh): from 5 s (bands at 7 k-points) to 8 s (bands at 49 k-points) on 4 vCPUs (AMD EPYC), summing to 26 s.", "Our DFT code, HSE06 single point with band energies (4 atoms, 5×5×5 k-mesh, bands at 5 k-points): 57 s on 16 vCPUs (AMD EPYC).", "Our DFT code, r²SCAN single point with band energies (4 atoms, 5×5×5 k-mesh, bands at 4 k-points): 5 s on 4 vCPUs (Intel Xeon).", "Our DFT code, r²SCAN DFPT Γ-point phonons, permittivity and Born charges with their ground state (4 atoms, 6×6×6 k-mesh, 9×9×9 k-mesh for the density and further k-points of its own for the field's response): 98 s on 4 vCPUs (Intel Xeon).", "pydefect, finite-size charge corrections, 12 runs: 2 to 3 s each on 4 vCPUs, summing to 28 s.", "Its runs, timed or not, include those on the perfect crystal, and any on an element, but not those behind its hull of competing phases."]}}